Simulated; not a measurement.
{"step": "AlCpCl* → AlCl* + (Cp)*", "abbreviations": {"Cp": "cyclopentadienyl, C5H5"}, "face": "Ni₂Al₃(10-11)", "about": "Part of a network of reactions for the thermal atomic layer deposition of Ni2Al3 on itself. The slab was cut from the crystal at rev-vdW-DF2's lattice (a = 4.023, c = 4.895 Å), and is 8.5 Å thick, with its lowest 56% of atoms held and Al outermost. In rev-vdW-DF2 it had the lowest surface energy of 27 endings of 9 low-index faces that aren't polar, each in its smallest cell, at chemical potentials midway between those of the film's equilibria with its two neighbouring solids. In rev-vdW-DF2's tests of this slab with Cl, CO and an adatom, a finer k-mesh than the energies' moved an energy of adsorption by up to 0.01 eV (0.9%), a wider cell (where the site was the same) by 0.01 eV (0.9%), and more held layers by 0.04 eV (2.9%), where the percentages are of those energies' mean size.", "method": "Plane-wave PAW DFT in our DFT code. rev-vdW-DF2 made the structures and vibrations, from starts that learned potentials proposed, and r²SCAN+rVV10, optB88-vdW and RPBE are single points on those structures. optB88-vdW is close kin to rev-vdW-DF2, so their agreement shows little, and RPBE has no dispersion, so it binds large fragments too weakly. A star marks what is adsorbed. Each fragment is alone in its cell on a clean face, where a film that grows is crowded and rough. Energies are electronic, with no zero-point energy unless they say so. The slab is Al60Ni30, with its lowest 50 atoms held, in a cell of 1.21 nm² by 25 Å, with a dipole correction. Its k-mesh is 2×2 shifted for structures and 3×3 for energies, which are extrapolated from a Gaussian smearing of 0.2 eV. Each energy had a search for lower electronic states. rev-vdW-DF2's also tested for a magnet, and the other methods have spin only where it found one. Wavenumbers are with the slab held still, so by the reduced mass the stretch of a bond to one of its atoms is too low, by up to about half where that atom is much the lighter. Reactants and products are each at their lowest found, and apart, from runs that aren't among those timed here. Atoms count as bonded within 1.22 times the sum of their covalent radii plus 0.1 Å, and hollows of different stacking aren't told apart.", "search": "The learned potential PET-MAD began 32 scans, and refined the lowest, which it also tried at 24 other places. Another learned potential climbed from 32 copies of the lowest tops. DFT tried 3 of the lowest paths, and a lower one may exist. Moves between sites and conformers are taken to be faster than the step. One calculator jumped between all these structures, which is the likely cause of any warning on its trajectory's energy.", "known_errors": ["Against 15 barriers of small molecules on Ru, Rh, Ir and NiAl, derived from measurements (three are those of functionals that match molecular beams, one of them RPBE), the mean absolute error was 0.41 eV (46% of the mean size) in rev-vdW-DF2, 0.50 (55%) in r²SCAN+rVV10, 0.35 (39%) in optB88-vdW and 0.16 (18%) in RPBE. On average rev-vdW-DF2 put the 7 from the gas 0.56 eV (77%) too low, the 5 splittings on the surface 0.29 eV (31%) too low and the 3 recombinations 0.28 eV (22%) too high. In rev-vdW-DF2, 29 differences between them of over 0.2 eV (0.87 on average) were 58% off, and 86% had the right sign. So rev-vdW-DF2 missed our pass mark (0.2 eV and 25%, with differences under 50% off and 85% right in sign). RPBE met it. Trends between faces are barely tested. No measured case had a halogen, a precursor or a large ligand, or was on Mo or a silicide.", "In all 26 whole reactions that were checked against tabulated enthalpies (of metal halides, carbonyls and RuO₄), all four methods put the way from the gaseous precursor to the film too far uphill, by a mean 1.6 to 1.9 eV a molecule (47% to 57% of the mean size). Their spread doesn't show this error, and how it's shared among the steps is unknown.", "A random 162 steps were searched again on PET-MAD alone, about three times as hard and from another seed. In rev-vdW-DF2 its top was over 0.1 eV lower (about 14% of a typical barrier) in 24, and that much higher in 11. Only 10 of the lower ones were converged saddles that lead to the products, and those were at most 0.5 eV lower.", "As a test of the program alone, VASP made r²SCAN+rVV10 single points on the same structures for 1099 steps of smaller fragments without spin. Its barriers differed from our DFT code's by a mean 0.004 eV (0.6% of their mean size), and by at most 0.03."], "outcome": "The top is a saddle that was converged on DFT's forces, with a negative curvature along its mode. DFT relaxations from its two sides gave the structures before and after it. Those could stop at 0.05 eV/Å, so either may be a shelf and no true minimum.", "top_above_the_reactants_eV": {"rev-vdW-DF2": 0.5, "r²SCAN+rVV10": 0.53, "optB88-vdW": 0.52, "RPBE": 0.38, "range": "0.15 eV, 31% of their mean size (0.03 eV without RPBE)"}, "reaction_energy_eV": {"rev-vdW-DF2": -0.65, "r²SCAN+rVV10": -0.62, "optB88-vdW": -0.66, "RPBE": -0.9, "range": "0.28 eV, 40% of their mean size (0.04 eV without RPBE)", "signs": "agree"}, "rates": {"about": "By transition-state theory, at kT/h over the highest in free energy of the top and the two sides, with no tunnelling, diffusion or count of equivalent paths. Where two fragments meet, a constant is per site, and is to be multiplied by both coverages. The adsorbate's atoms vibrate harmonically on a rigid slab, with imaginary modes and those under 50 cm⁻¹ raised to that, which understates the entropy of what is loosely bound.", "°C": [200, 300, 400], "forward": {"rev-vdW-DF2_zero_point_change_to_the_top_eV": 0.01, "rev-vdW-DF2_prefactor_over_the_top_at_300_°C_per_s": "5.3e+13", "log10_rate_constant_per_s": {"rev-vdW-DF2": [8.2, 9.2, 9.9], "r²SCAN+rVV10": [7.8, 8.9, 9.7], "optB88-vdW": [8.0, 9.1, 9.8], "RPBE": [9.5, 10.3, 10.9], "range": [1.7, 1.4, 1.2], "range_without_RPBE": [0.4, 0.3, 0.2]}}, "backward": {"rev-vdW-DF2_zero_point_change_to_the_top_eV": 0.01, "rev-vdW-DF2_prefactor_over_the_top_at_300_°C_per_s": "3.0e+13", "log10_rate_constant_per_s": {"rev-vdW-DF2": [1.0, 3.2, 4.8], "r²SCAN+rVV10": [1.0, 3.2, 4.8], "optB88-vdW": [0.8, 3.0, 4.6], "RPBE": [-0.3, 2.2, 3.9], "range": [1.3, 1.0, 0.9], "range_without_RPBE": [0.2, 0.2, 0.2]}}}, "in_rev-vdW-DF2": {"apart": {"AlCpCl*": "Al to 4 Al; C to 1 Al (×2); Cl to 1 Al", "AlCl*": "Al to 4 Al", "(Cp)*": "C to 1 Al (×3)"}, "along_the_path": {"before": {"eV_against_the_top_on_the_structures_mesh": -0.24, "parting_Al1–C2_Å": 2.07, "bonded": "Al to 4 Al; Cl to 1 Al"}, "top": {"eV_against_the_top_on_the_structures_mesh": 0.0, "parting_Al1–C2_Å": 2.33, "bonded": "Al to 4 Al; C to 1 Al; Cl to 1 Al"}, "after": {"eV_against_the_top_on_the_structures_mesh": -0.4, "parting_Al1–C2_Å": 3.34, "bonded": "Al to 4 Al; C to 1 Al (×2)"}}, "at_the_top": {"bonds_to_the_slab_Å": {"Al1–Al(s)": [2.52, 2.57, 2.86, 3.04], "C8–Al(s)": [2.27], "Cl12–Al(s)": [2.82]}, "own_bonds_Å": {"Al1–C2": 2.33, "C2–C4": 1.45, "C4–C6": 1.38, "C6–C8": 1.46, "C2–C10": 1.41, "C8–C10": 1.43, "Al1–Cl12": 2.24}, "bader_charge_e": "not given, as its basins were doubtful", "work_function_eV": {"clean": 3.87, "with_it": 3.8}, "largest_move_of_a_slab_atom_Å": 0.27, "wavenumbers_cm-1": "10 57 63 71 78 98 151 163 188 196 236 413 572 589 665 700 742 812 816 848 870 958 987 1028 1043 1089 1223 1307 1341 1388 1447 3028 3051 3092 3124 3128", "structure_Å": "Al1 0.00 0.00 1.88; C2 0.60 -1.61 3.46; H3 0.40 -0.81 4.18; C4 -0.26 -2.76 3.25; H5 -1.31 -2.81 3.52; C6 0.48 -3.76 2.66; H7 0.15 -4.78 2.49; C8 1.84 -3.27 2.44; H9 2.72 -3.93 2.47; C10 1.89 -1.96 3.01; H11 2.78 -1.35 3.09; Cl12 0.69 1.89 2.86; Al(s) -1.91 1.45 0.02; Al(s) 1.52 -0.53 -0.13; Al(s) 0.73 2.06 0.05; Al(s) -1.33 -1.18 0.10; Al(s) 2.15 -3.16 0.19"}}, "doubts": ["Some of these results are doubtful; see the notes after them."], "notes_on_the_results": {"doubts": ["On a rigid slab the saddle has no imaginary mode, so its lowest one is left out of the rates."]}, "run_times": ["a search for a fragment's poses with the learned potential PET-MAD (102 atoms): 754 s on 16 vCPUs (AMD EPYC).", "a search for a step's saddles with the learned potential PET-MAD (102 atoms): 1,098 s on 16 vCPUs (AMD EPYC).", "rev-vdW-DF2 search for a saddle and its ends in our DFT code, with the learned potential PET-MAD choosing the steps, 2 runs (102 atoms): 450 to 1,170 s each on 16 vCPUs (Intel Xeon).", "rev-vdW-DF2 relaxation of a slab in our DFT code (90 atoms): 31 s on 16 vCPUs (AMD EPYC).", "rev-vdW-DF2 single point on a slab in our DFT code, with a search for lower electronic states, 3 runs (90 to 102 atoms): 43 to 650 s each on 16 vCPUs (AMD EPYC, Intel Xeon).", "r²SCAN+rVV10 single point on a slab in our DFT code, with a search for lower electronic states, 2 runs (90 to 102 atoms): 135 to 279 s each on 16 vCPUs (AMD EPYC).", "optB88-vdW single point on a slab in our DFT code, with a search for lower electronic states, 2 runs (90 to 102 atoms): 32 to 90 s each on 16 vCPUs (AMD EPYC, Intel Xeon).", "RPBE single point on a slab in our DFT code, with a search for lower electronic states, 2 runs (90 to 102 atoms): 42 to 161 s each on 16 vCPUs (AMD EPYC, Intel Xeon).", "searches for saddles and their ends with a learned potential, and not DFT (102 atoms): 22 s on one shared H100.", "rev-vdW-DF2 force constants of an adsorbate by finite differences in our DFT code, 2 runs (102 atoms): 470 to 540 s each on 16 vCPUs (AMD EPYC)."]}